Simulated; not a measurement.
{"formula": "CaZnSb2", "space_group": "I4/mmm", "property": "plasma frequency and Fermi velocity", "method": {"name": "r²SCAN+rVV10", "program": "The DFT code and BoltzTraP2 26.3.1", "known_error": "In our tests on 28 metals, its plasma frequencies missed the measured ones by 13% in the median and were mostly too high, most of all in the magnets Fe and FeSn, at 1.7 and 2.6 times the measured."}, "caution": "Some of these results are doubtful; see the notes after them.", "structure": {"cell": {"a": 4.295, "c": 21.971}, "sites": [["Ca", "4e", 0, 0, 0.1137], ["Zn", "4d", 0, 0.5, 0.25], ["Sb", "4c", 0, 0.5, 0], ["Sb", "4e", 0, 0, 0.328]], "relaxed_in": "r²SCAN+rVV10", "starting_structure": "a calculated one, made by putting other elements into a structure from the Materials Project or the Crystallography Open Database and relaxing it with the learned potential PET-OMat"}, "values": {"plasma_frequency_eV": null, "rms_fermi_velocity_1e5_m_per_s": null, "resistivity_times_mean_free_path_1e-16_ohm_m2": null}, "ground_state": {"method": "r²SCAN+rVV10", "program": "dft", "energy_above_hull_meV_per_atom": 22, "magnetic_order": "none"}, "notes_on_the_results": {"notes": ["The sums over the Fermi surface are at 300 K, without spin–orbit coupling. The plasma frequency is Drude's, unscreened. All electrons are taken to have one mean free path λ, which isn't calculated. Correlations that make electrons heavier are left out. The figures below failed a check, so they are only a guide, and aren't given as values.", "The plasma frequency is 4.42 eV in the ab plane and 0.86 along c, with a root mean square of 3.64. The root-mean-square velocity is 9.43 × 10⁵ m/s. On their own k-mesh, these sums have 0.14 states per eV and atom at the Fermi level.", "The resistivity times λ is 30.1 × 10⁻¹⁶ Ω m² in the ab plane and 224 along c, with a harmonic mean of 42.2.", "These figures aren't quite converged: between the two densest k-meshes that were used, the lowest, the middle and the highest plasma frequency differ by 0.04, 0.24 and 0.24 eV, and their root mean square by 5%.", "These figures fail our check of the slopes at some points, where the interpolated ones are about 8% too shallow."]}, "run_times": {"this_property": ["r²SCAN+rVV10 single point with band energies (8 atoms, 243 k-points, bands at 60 k-points): 15 s on 4 vCPUs (AMD EPYC).", "r²SCAN+rVV10 single point with band energies, 17 runs (8 atoms, 243 k-points): from 10 s (bands at 244 k-points) to 53 s (bands at 2,621 k-points) on 16 vCPUs (AMD EPYC), summing to 7.2 min.", "BoltzTraP2, band interpolation and Boltzmann transport, 5 runs (8 atoms, 3 bands): from 3 s (60 irreducible k-points) to 21 s (1,624 irreducible k-points) on 4 vCPUs (AMD EPYC), summing to 40 s.", "BoltzTraP2, band interpolation and Boltzmann transport, 2 runs (8 atoms, 3 bands): 95 s (4,645 irreducible k-points) and 12 min (13,107 irreducible k-points) on 32 vCPUs.", "Together these used 9.4 vCPU-hours."]}}